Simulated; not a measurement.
{"formula": "Rh2In2Sn", "space_group": "P4/mbm", "property": "electric field gradients and quadrupole couplings", "method": {"name": "r²SCAN", "program": "dft", "known_error": "In our tests on 74 crystals, 83 quadrupole couplings of various elements lay typically 10% from the measured ones, and within 25% four times in five, though small ones can be far off."}, "notes": ["The gradients are for atoms at rest. Vzz is the tensor's principal value of largest size. A coupling is the size of eQVzz/h, for the isotope's tabulated quadrupole moment Q (Stone, IAEA, INDC(NDS)-0833, 2021).", "Spin–orbit coupling is left out, which can move the gradients at and beside In and Sn. In our tests it moved some heavy elements' by next to nothing, and Bi's in Bi₂Se₃ by over half."], "caution": "Some of these results are doubtful; see the notes after them.", "structure": {"cell": {"a": 7.04, "c": 3.766}, "sites": [["Rh", "4g", 0.1522, 0.6522, 0], ["In", "4h", 0.351, 0.851, 0.5], ["Sn", "2a", 0, 0, 0]], "relaxed_in": "r²SCAN", "starting_structure": "a calculated one from the Alexandria database"}, "values": {"sites": {"Rh": {"Vzz_1e21_V_per_m2": 5.02, "asymmetry": 0.59}, "In": {"Vzz_1e21_V_per_m2": 11.4, "asymmetry": 0.16, "Vzz_axis": "at right angles to c", "isotope": "115In", "quadrupole_coupling_size_MHz": 214, "highest_NQR_line_MHz": 35.5}, "Sn": {"Vzz_1e21_V_per_m2": 27.5, "asymmetry": 0.0}}}, "ground_state": {"method": "r²SCAN", "program": "dft", "energy_above_hull_meV_per_atom": 129, "magnetic_order": "none"}, "notes_on_the_results": {"notes": ["By Löwdin's projections, In's p orbital along the axis of Vzz holds 0.62 electrons, and the two across it 0.73 each on average. These counts move charge from anions to cations, so they compare only between sites with like neighbours, and to about 0.03 electron. In our tests an imbalance of under 0.2 electron followed the gradient poorly.", "At Rh and Sn, a coarser mesh of k-points may change the gradient by up to a quarter, or by 0.04 × 10²¹ V/m² where it is small.", "The remaining notes are on the crystal's structure and ground state.", "Another structure of this formula, one from Alexandria in space group P-3m1, lies 119 meV per atom below the crystal."]}, "run_times": {"this_property": ["r²SCAN single point with electric field gradients (10 atoms, 2,106 k-points): 24 s on 16 vCPUs (Intel Xeon).", "r²SCAN single point with electric field gradients (10 atoms, 980 k-points): 39 s on 4 vCPUs (Intel Xeon).", "r²SCAN single point (10 atoms, 450 k-points): 42 s on 4 vCPUs (Intel Xeon).", "Together these used 12 vCPU-minutes."]}}